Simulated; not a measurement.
{"formula": "As2Se3", "space_group": "P2_1/c", "property": "point defect", "of": {"defect": "Ge on As's site", "site": ["As", "4e", 0.374, 0.1972, 0.7646]}, "method": {"name": "DD-RSH-CAM supercell at one k-point, with the atoms relaxed from where r²SCAN+rVV10 left them after a search in PBEsol, and corrected for its size, with r²SCAN+rVV10's changes of energy in a larger supercell of 120 atoms", "program": "VASP 6.6.1, with our DFT code for the band gap and the permittivities, and pydefect 0.10.1 for the correction", "known_error": "Seventeen donors' levels were 0.19 eV from measured ones on average, but the six deeper than 0.1 eV were 0.4 off and the worst 1.7; those tests had no larger supercell and no relaxation in the hybrid."}, "notes": ["Only the nearest neighbours are listed, so longer bonds may be left out. An element's sites are numbered in the order in which the structure lists them.", "The remaining notes are on the crystal's structure and ground state.", "The gap in r²SCAN+rVV10 is typically 20 to 30% too narrow, by our tests."], "structure": {"cell": {"a": 4.327, "b": 10.001, "c": 12.799, "beta": 109.23}, "sites": [["As", "4e", 0.1074, 0.1756, 0.4892], ["As", "4e", 0.374, 0.1972, 0.7646], ["Se", "4e", 0.1291, 0.6195, 0.5972], ["Se", "4e", 0.3164, 0.0914, 0.3468], ["Se", "4e", 0.4409, 0.7022, 0.3782]], "relaxed_in": "r²SCAN+rVV10", "starting_structure": "a measured one from the Crystallography Open Database"}, "values": {"host_band_gap_eV": 2.25, "stable_charges": [1, -1], "further_charges_may_be_stable": true, "transition_levels": [{"charges": "+1/-1", "above_valence_band_eV": 0.99, "below_conduction_band_eV": 1.26}]}, "ground_state": {"method": "r²SCAN+rVV10", "program": "our DFT code", "energy_above_hull_meV_per_atom": 0, "magnetic_order": "none"}, "notes_on_the_results": {"notes": ["Charges from +1 to −1 were calculated, in a supercell of 60 atoms whose images lie 10.0 Å apart. There, at one mean-value k-point, away from Γ, VASP relaxed 19 defect structures with PBEsol, and then, with r²SCAN+rVV10, the best at each charge that the defect held. A relaxation stops, often at its first step in the second functional, once it is predicted to gain under 4 meV more in the first or 8 meV in the second, and that gain is counted. One that runs out of steps may have up to 50 meV left. The size correction (after Kumagai and Oba) uses a static permittivity of 7.4 to 14.9 by axis. Each of two sites of As had its own search through the charges. The numbers here are for the site As2, on which the defect costs least in r²SCAN+rVV10, to within 0.05 eV, at a charge of 0.", "VASP then relaxed the perfect cell and four of the defect's structures in DD-RSH-CAM, on the same lattice but without dispersion forces. The perfect cell's atoms moved by up to 0.06 Å, which gained 0.39 eV, and the defect's structures were given the same moves beforehand. The valence-band top is the perfect cell's highest level, moved by r²SCAN's step from its k-point to the true top. The gap of 2.25 eV is DD-RSH-CAM's by our DFT code on r²SCAN's structure, plus the 0.13 eV by which relaxing widened it at the cell's k-point. DD-RSH-CAM's share of exact exchange falls from 100% at short range to 11% at long range, which is the inverse of the crystal's electronic permittivity, and is half way between at 0.4 Å.", "With r²SCAN+rVV10, VASP also relaxed the states that are stable or nearly so in a larger supercell, of 120 atoms whose images lie 15.7 Å apart, and corrected them likewise. That changed their energies by −0.01 eV at +1, +0.01 eV at 0 and −0.02 eV at −1. DD-RSH-CAM wasn't run in that cell, and its energies at those charges are given the same changes.", "As the Fermi level rises through the gap, the defect's charge goes from +1 to −1. (+1/−1) lies 0.99 eV above the valence-band top and 1.26 eV below the conduction-band bottom. It takes more than one electron at once, but there the charge 0 lies 0.03 eV higher, so near that a negative U isn't shown.", "Counting from the valence-band top, the study from r²SCAN+rVV10's energies, in HSE06's gap of 2.0 eV, has (+1/0) at 0.70 eV; (0/−1) at 0.73 eV. That puts (+1/0) 1.30 eV and (0/−1) 1.27 eV below HSE06's conduction-band bottom.", "At a charge of −1, it has 3 Se at 2.49 to 2.52 Å, where As had 3 Se at 2.38 to 2.41 Å. At a charge of +1, it has 4 Se at 2.33 to 2.48 Å, where As had 3 Se at 2.38 to 2.41 Å, and lies 0.5 Å off the site, and one Se atom has moved 0.9 Å towards the defect's site.", "The defect's own relaxation in DD-RSH-CAM gained 0.03 eV at +1, 0.01 eV at 0 and 0.01 eV at −1.", "The following capture's numbers are only for information, and aren't settled, since one of its two states isn't counted as stable. At a charge of 0 the defect can capture an electron from the conduction-band bottom, which frees 1.29 eV. The atoms then move, by 6.9 amu^½ Å in mass-weighted distance, and give 0.56 eV to phonons, so the emission peaks at 0.74 eV. Of that relaxation, 0.04 eV is the correction for the cell's size, mostly for the ions' polarisation beyond it. The motion and its forces are only those within the cell. By the forces that set off that motion, the phonons' mean energy is 19 meV, and so the Huang–Rhys factor is 29. That makes the band 0.24 eV wide at half its height in the cold, and 0.41 eV at 300 K. The two states' parabolas cross 0.24 eV up, which is the classical barrier to capture without light. Any error in DD-RSH-CAM's gap passes into these energies. This capture is at the level (0/−1), 0.95 eV above the valence-band top and 1.29 eV below the conduction-band bottom. That isn't among the levels above, since the state at a charge of 0 misses being stable by 0.03 eV where it comes nearest. In that state, with one unpaired electron and 72% of the atoms' spin on one Ge and two Se, it has 3 Se at 2.39 to 2.44 Å, where As had 3 Se at 2.38 to 2.41 Å.", "The levels on the other site are only for information, and are from r²SCAN+rVV10's energies in the first supercell, counted from HSE06's valence-band top. On As1 it costs 0.09 eV less in mid-gap, and has (+1/0) unsettled at 0.39 eV; (0/−1) at 0.59 eV."]}, "run_times": {"this_property": ["Our DFT code, r²SCAN DFPT permittivity and Born charges with their ground state (20 atoms, 45 k-points, 140-point k-mesh for the density and further k-points of its own for the field's response): 11 s on one H100 GPU.", "Our DFT code, RPA@r²SCAN dielectric matrix at one q-point with its ground state (20 atoms, 2 k-points, 2,181 empty bands, 100 eV screening cutoff): 1.7 min on 16 vCPUs (AMD EPYC).", "Our DFT code, DD-RSH-CAM single point (20 atoms, 45 k-points): 6.4 min on 32 vCPUs (AMD EPYC).", "Our DFT code, DD-RSH-CAM's screened stand-in single point with band energies (20 atoms, 45 k-points, bands at 9 k-points): 8.1 min on 32 vCPUs (AMD EPYC).", "Our DFT code, r²SCAN single point (20 atoms, 20 k-points): 11 s on 4 vCPUs (AMD EPYC).", "Our DFT code, r²SCAN single point (20 atoms, 84 k-points): 28 s on 16 vCPUs (Intel Xeon).", "Our DFT code, r²SCAN single point with band energies, 4 runs (20 atoms): from 7 s (48 k-points, bands at 4 k-points) to 19 s (20 k-points, bands at 61 k-points) on 16 vCPUs, summing to 57 s.", "Our DFT code, HSE06 single point with band energies (20 atoms, 24 k-points, bands at 6 k-points): 3.5 min on 32 vCPUs (AMD EPYC).", "Our DFT code, r²SCAN DFPT Γ-point phonons, permittivity and Born charges with their ground state (20 atoms, 45 k-points, 140-point k-mesh for the density and further k-points of its own for the field's response): 4.2 min on 16 vCPUs (AMD EPYC).", "pydefect, finite-size charge corrections, 36 runs: 2 to 5 s each on 4 vCPUs, summing to 92 s.", "Its runs, timed or not, include those on the perfect crystal, and the semilocal search for the defect's structures."]}}